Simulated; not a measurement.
{"series": "A free film of ZrO2, 6 layers of cations thick, with 4 in each, at its crystal's own lattice, with 2 × (H2O taken up) on each face of the cell, doped with 1 × (1 Ge for Zr) in the cell", "what_changes": "the phase and its face", "about": "These values are gathered from the members' own records, and the series may have further members that aren't given here. A pair of members is compared in the methods that have both. The methods disagree on it if two put it in opposite orders, each by more than any stated margin, and it's otherwise too close to tell if one is within that margin. Signs are counted likewise. A percentage is null where the mean size is within the margin. Agreement between methods doesn't show that they're right.", "quantities": [{"quantity": "the segregation energy from the middle to the top layer, in eV for each atom of the first-named dopant", "methods_and_checks": ["Single points, in VASP unless another code is named, on r²SCAN+rVV10 structures that the learned potential PET-MAD searched, at 0 K with static nuclei. One-shot HSE06 is HSE06's energy and levels on r²SCAN+rVV10's orbitals, without self-consistency. Each member is in the lowest form that was found to keep its phase and its dopants' depth, and their sites in those needn't be alike. r²SCAN+rVV10's segregation energies, against 4 estimated from annealed surfaces (Y in ZrO2 and Al2O3, Ca in MgO and Mg in Al2O3): 143% off on average (our mark is 50%), and 3 are too large in size; 4 of 4 have the right sign. This missed our marks. Their trends across dopants, and the solution energies, are unchecked. A search with twice the effort, from another seed, found a lower form, by over 0.05 eV a cell, in 3 of 35 of the dopants' depths that keep their phase. The largest gain was 1.05 eV a cell, or 70% of their mean solution energy."], "members": [{"member": "monoclinic (P2₁/c), (-111)", "r²SCAN+rVV10": -0.653, "r²SCAN": -0.651, "PBEsol": -0.55, "LDA": -0.642, "one-shot HSE06": -0.676}, {"member": "tetragonal (P4₂/nmc), (101)", "r²SCAN+rVV10": -0.481, "r²SCAN": -0.466, "PBEsol": -0.516, "LDA": -0.589, "one-shot HSE06": -0.458}], "agreement": {"margin": 0.03, "all methods": {"on_each_member's_sign": {"agree": 2, "disagree": 0}, "on_each_pair's_order": {"agree": 1, "disagree": 0}}, "r²SCAN against r²SCAN+rVV10": {"on_each_member's_sign": {"agree": 2, "disagree": 0}, "on_each_pair's_order": {"agree": 1, "disagree": 0}, "mean_difference": 0.0085, "mean_absolute_difference_as_percent_of_the_mean_size": 1.5, "mean_absolute_difference_in_changes_between_members_as_percent_of_their_mean_size": 7.6}, "PBEsol against r²SCAN+rVV10": {"on_each_member's_sign": {"agree": 2, "disagree": 0}, "on_each_pair's_order": {"agree": 1, "disagree": 0}, "mean_difference": 0.034, "mean_absolute_difference_as_percent_of_the_mean_size": 12.2, "mean_absolute_difference_in_changes_between_members_as_percent_of_their_mean_size": 80.2}, "LDA against r²SCAN+rVV10": {"on_each_member's_sign": {"agree": 2, "disagree": 0}, "on_each_pair's_order": {"agree": 1, "disagree": 0}, "mean_difference": -0.0485, "mean_absolute_difference_as_percent_of_the_mean_size": 10.5, "mean_absolute_difference_in_changes_between_members_as_percent_of_their_mean_size": 69.2}, "one-shot HSE06 against r²SCAN+rVV10": {"on_each_member's_sign": {"agree": 2, "disagree": 0}, "on_each_pair's_order": {"agree": 1, "disagree": 0}, "mean_difference": 0.0, "mean_absolute_difference_as_percent_of_the_mean_size": 4.1, "mean_absolute_difference_in_changes_between_members_as_percent_of_their_mean_size": 26.7}}}, {"quantity": "the segregation energy from the middle to the second layer, in eV for each atom of the first-named dopant", "methods_and_checks": ["Single points, in VASP unless another code is named, on r²SCAN+rVV10 structures that the learned potential PET-MAD searched, at 0 K with static nuclei. One-shot HSE06 is HSE06's energy and levels on r²SCAN+rVV10's orbitals, without self-consistency. Each member is in the lowest form that was found to keep its phase and its dopants' depth, and their sites in those needn't be alike. r²SCAN+rVV10's segregation energies, against 4 estimated from annealed surfaces (Y in ZrO2 and Al2O3, Ca in MgO and Mg in Al2O3): 143% off on average (our mark is 50%), and 3 are too large in size; 4 of 4 have the right sign. This missed our marks. Their trends across dopants, and the solution energies, are unchecked. A search with twice the effort, from another seed, found a lower form, by over 0.05 eV a cell, in 3 of 35 of the dopants' depths that keep their phase. The largest gain was 1.05 eV a cell, or 70% of their mean solution energy."], "members": [{"member": "monoclinic (P2₁/c), (-111)", "r²SCAN+rVV10": -0.116, "r²SCAN": -0.124, "PBEsol": -0.111, "LDA": -0.11, "one-shot HSE06": -0.109}, {"member": "tetragonal (P4₂/nmc), (101)", "r²SCAN+rVV10": -0.307, "r²SCAN": -0.268, "PBEsol": -0.48, "LDA": -0.693, "one-shot HSE06": -0.38}], "agreement": {"margin": 0.03, "all methods": {"on_each_member's_sign": {"agree": 2, "disagree": 0}, "on_each_pair's_order": {"agree": 1, "disagree": 0}}, "r²SCAN against r²SCAN+rVV10": {"on_each_member's_sign": {"agree": 2, "disagree": 0}, "on_each_pair's_order": {"agree": 1, "disagree": 0}, "mean_difference": 0.0155, "mean_absolute_difference_as_percent_of_the_mean_size": 11.1, "mean_absolute_difference_in_changes_between_members_as_percent_of_their_mean_size": 24.6}, "PBEsol against r²SCAN+rVV10": {"on_each_member's_sign": {"agree": 2, "disagree": 0}, "on_each_pair's_order": {"agree": 1, "disagree": 0}, "mean_difference": -0.084, "mean_absolute_difference_as_percent_of_the_mean_size": 42.1, "mean_absolute_difference_in_changes_between_members_as_percent_of_their_mean_size": 93.2}, "LDA against r²SCAN+rVV10": {"on_each_member's_sign": {"agree": 2, "disagree": 0}, "on_each_pair's_order": {"agree": 1, "disagree": 0}, "mean_difference": -0.19, "mean_absolute_difference_as_percent_of_the_mean_size": 92.7, "mean_absolute_difference_in_changes_between_members_as_percent_of_their_mean_size": 205.2}, "one-shot HSE06 against r²SCAN+rVV10": {"on_each_member's_sign": {"agree": 2, "disagree": 0}, "on_each_pair's_order": {"agree": 1, "disagree": 0}, "mean_difference": -0.033, "mean_absolute_difference_as_percent_of_the_mean_size": 18.9, "mean_absolute_difference_in_changes_between_members_as_percent_of_their_mean_size": 41.9}}}, {"quantity": "the segregation energy from the second to the top layer, in eV for each atom of the first-named dopant", "methods_and_checks": ["Single points, in VASP unless another code is named, on r²SCAN+rVV10 structures that the learned potential PET-MAD searched, at 0 K with static nuclei. One-shot HSE06 is HSE06's energy and levels on r²SCAN+rVV10's orbitals, without self-consistency. Each member is in the lowest form that was found to keep its phase and its dopants' depth, and their sites in those needn't be alike. r²SCAN+rVV10's segregation energies, against 4 estimated from annealed surfaces (Y in ZrO2 and Al2O3, Ca in MgO and Mg in Al2O3): 143% off on average (our mark is 50%), and 3 are too large in size; 4 of 4 have the right sign. This missed our marks. Their trends across dopants, and the solution energies, are unchecked. A search with twice the effort, from another seed, found a lower form, by over 0.05 eV a cell, in 3 of 35 of the dopants' depths that keep their phase. The largest gain was 1.05 eV a cell, or 70% of their mean solution energy."], "members": [{"member": "monoclinic (P2₁/c), (-111)", "r²SCAN+rVV10": -0.536, "r²SCAN": -0.526, "PBEsol": -0.439, "LDA": -0.531, "one-shot HSE06": -0.567}, {"member": "tetragonal (P4₂/nmc), (101)", "r²SCAN+rVV10": -0.174, "r²SCAN": -0.199, "PBEsol": -0.036, "LDA": 0.104, "one-shot HSE06": -0.078}], "agreement": {"margin": 0.03, "all methods": {"on_each_member's_sign": {"agree": 1, "disagree": 1}, "on_each_pair's_order": {"agree": 1, "disagree": 0}}, "r²SCAN against r²SCAN+rVV10": {"on_each_member's_sign": {"agree": 2, "disagree": 0}, "on_each_pair's_order": {"agree": 1, "disagree": 0}, "mean_difference": -0.0075, "mean_absolute_difference_as_percent_of_the_mean_size": 4.9, "mean_absolute_difference_in_changes_between_members_as_percent_of_their_mean_size": 9.7}, "PBEsol against r²SCAN+rVV10": {"on_each_member's_sign": {"agree": 2, "disagree": 0}, "on_each_pair's_order": {"agree": 1, "disagree": 0}, "mean_difference": 0.118, "mean_absolute_difference_as_percent_of_the_mean_size": 33.1, "mean_absolute_difference_in_changes_between_members_as_percent_of_their_mean_size": 11.3}, "LDA against r²SCAN+rVV10": {"on_each_member's_sign": {"agree": 1, "disagree": 1}, "on_each_pair's_order": {"agree": 1, "disagree": 0}, "mean_difference": 0.141, "mean_absolute_difference_as_percent_of_the_mean_size": 39.9, "mean_absolute_difference_in_changes_between_members_as_percent_of_their_mean_size": 75.4}, "one-shot HSE06 against r²SCAN+rVV10": {"on_each_member's_sign": {"agree": 2, "disagree": 0}, "on_each_pair's_order": {"agree": 1, "disagree": 0}, "mean_difference": 0.0325, "mean_absolute_difference_as_percent_of_the_mean_size": 17.9, "mean_absolute_difference_in_changes_between_members_as_percent_of_their_mean_size": 35.1}}}, {"quantity": "the solution energy in the middle, against the dopants' and the host's own compounds, in eV for each atom of the first-named dopant", "methods_and_checks": ["Single points, in VASP unless another code is named, on r²SCAN+rVV10 structures that the learned potential PET-MAD searched, at 0 K with static nuclei. One-shot HSE06 is HSE06's energy and levels on r²SCAN+rVV10's orbitals, without self-consistency. Each member is in the lowest form that was found to keep its phase and its dopants' depth, and their sites in those needn't be alike. r²SCAN+rVV10's segregation energies, against 4 estimated from annealed surfaces (Y in ZrO2 and Al2O3, Ca in MgO and Mg in Al2O3): 143% off on average (our mark is 50%), and 3 are too large in size; 4 of 4 have the right sign. This missed our marks. Their trends across dopants, and the solution energies, are unchecked. A search with twice the effort, from another seed, found a lower form, by over 0.05 eV a cell, in 3 of 35 of the dopants' depths that keep their phase. The largest gain was 1.05 eV a cell, or 70% of their mean solution energy."], "members": [{"member": "monoclinic (P2₁/c), (-111)", "r²SCAN+rVV10": 1.132, "r²SCAN": 1.101, "PBEsol": 0.993, "LDA": 1.061, "one-shot HSE06": 1.119}, {"member": "tetragonal (P4₂/nmc), (101)", "r²SCAN+rVV10": 0.411, "r²SCAN": 0.379, "PBEsol": 0.277, "LDA": 0.357, "one-shot HSE06": 0.351}], "agreement": {"margin": 0.03, "all methods": {"on_each_member's_sign": {"agree": 2, "disagree": 0}, "on_each_pair's_order": {"agree": 1, "disagree": 0}}, "r²SCAN against r²SCAN+rVV10": {"on_each_member's_sign": {"agree": 2, "disagree": 0}, "on_each_pair's_order": {"agree": 1, "disagree": 0}, "mean_difference": -0.0315, "mean_absolute_difference_as_percent_of_the_mean_size": 4.1, "mean_absolute_difference_in_changes_between_members_as_percent_of_their_mean_size": 0.1}, "PBEsol against r²SCAN+rVV10": {"on_each_member's_sign": {"agree": 2, "disagree": 0}, "on_each_pair's_order": {"agree": 1, "disagree": 0}, "mean_difference": -0.136, "mean_absolute_difference_as_percent_of_the_mean_size": 17.7, "mean_absolute_difference_in_changes_between_members_as_percent_of_their_mean_size": 0.7}, "LDA against r²SCAN+rVV10": {"on_each_member's_sign": {"agree": 2, "disagree": 0}, "on_each_pair's_order": {"agree": 1, "disagree": 0}, "mean_difference": -0.0625, "mean_absolute_difference_as_percent_of_the_mean_size": 8.1, "mean_absolute_difference_in_changes_between_members_as_percent_of_their_mean_size": 2.4}, "one-shot HSE06 against r²SCAN+rVV10": {"on_each_member's_sign": {"agree": 2, "disagree": 0}, "on_each_pair's_order": {"agree": 1, "disagree": 0}, "mean_difference": -0.0365, "mean_absolute_difference_as_percent_of_the_mean_size": 4.7, "mean_absolute_difference_in_changes_between_members_as_percent_of_their_mean_size": 6.5}}}, {"quantity": "the solution energy in the top layer, against the dopants' and the host's own compounds, in eV for each atom of the first-named dopant", "methods_and_checks": ["Single points, in VASP unless another code is named, on r²SCAN+rVV10 structures that the learned potential PET-MAD searched, at 0 K with static nuclei. One-shot HSE06 is HSE06's energy and levels on r²SCAN+rVV10's orbitals, without self-consistency. Each member is in the lowest form that was found to keep its phase and its dopants' depth, and their sites in those needn't be alike. r²SCAN+rVV10's segregation energies, against 4 estimated from annealed surfaces (Y in ZrO2 and Al2O3, Ca in MgO and Mg in Al2O3): 143% off on average (our mark is 50%), and 3 are too large in size; 4 of 4 have the right sign. This missed our marks. Their trends across dopants, and the solution energies, are unchecked. A search with twice the effort, from another seed, found a lower form, by over 0.05 eV a cell, in 3 of 35 of the dopants' depths that keep their phase. The largest gain was 1.05 eV a cell, or 70% of their mean solution energy."], "members": [{"member": "monoclinic (P2₁/c), (-111)", "r²SCAN+rVV10": 0.479, "r²SCAN": 0.451, "PBEsol": 0.443, "LDA": 0.42, "one-shot HSE06": 0.444}, {"member": "tetragonal (P4₂/nmc), (101)", "r²SCAN+rVV10": -0.069, "r²SCAN": -0.087, "PBEsol": -0.239, "LDA": -0.232, "one-shot HSE06": -0.107}], "agreement": {"margin": 0.03, "all methods": {"on_each_member's_sign": {"agree": 2, "disagree": 0}, "on_each_pair's_order": {"agree": 1, "disagree": 0}}, "r²SCAN against r²SCAN+rVV10": {"on_each_member's_sign": {"agree": 2, "disagree": 0}, "on_each_pair's_order": {"agree": 1, "disagree": 0}, "mean_difference": -0.023, "mean_absolute_difference_as_percent_of_the_mean_size": 8.4, "mean_absolute_difference_in_changes_between_members_as_percent_of_their_mean_size": 1.8}, "PBEsol against r²SCAN+rVV10": {"on_each_member's_sign": {"agree": 2, "disagree": 0}, "on_each_pair's_order": {"agree": 1, "disagree": 0}, "mean_difference": -0.103, "mean_absolute_difference_as_percent_of_the_mean_size": 37.6, "mean_absolute_difference_in_changes_between_members_as_percent_of_their_mean_size": 24.5}, "LDA against r²SCAN+rVV10": {"on_each_member's_sign": {"agree": 2, "disagree": 0}, "on_each_pair's_order": {"agree": 1, "disagree": 0}, "mean_difference": -0.111, "mean_absolute_difference_as_percent_of_the_mean_size": 40.5, "mean_absolute_difference_in_changes_between_members_as_percent_of_their_mean_size": 19.0}, "one-shot HSE06 against r²SCAN+rVV10": {"on_each_member's_sign": {"agree": 2, "disagree": 0}, "on_each_pair's_order": {"agree": 1, "disagree": 0}, "mean_difference": -0.0365, "mean_absolute_difference_as_percent_of_the_mean_size": 13.3, "mean_absolute_difference_in_changes_between_members_as_percent_of_their_mean_size": 0.5}}}, {"quantity": "the change in the top's vacuum level over the bottom's, with the dopants in the top layer, in eV", "methods_and_checks": ["Single points, in VASP unless another code is named, on r²SCAN+rVV10 structures that the learned potential PET-MAD searched, at 0 K with static nuclei. One-shot HSE06 is HSE06's energy and levels on r²SCAN+rVV10's orbitals, without self-consistency. Each member is in the lowest form that was found to keep its phase and its dopants' depth, and their sites in those needn't be alike. It hasn't been checked against measurements. A search with twice the effort, from another seed, found a lower form, by over 0.05 eV a cell, in 3 of 35 of the dopants' depths that keep their phase. The largest gain was 1.05 eV a cell, or 70% of their mean solution energy. With hydrogen on the faces, the levels depend on which of several nearly tied arrangements is lowest. In 33 of our first 94 watered films with several forms, those within 0.1 eV of each other differed by over 0.5 eV in the vacuum's step, and by up to 1.9 eV, or 30% of an ionisation energy. A doped film often has several nearly tied forms, and which is lowest can change the vacuum's step by 1 eV, or as much as its whole size."], "members": [{"member": "monoclinic (P2₁/c), (-111)", "r²SCAN+rVV10": -0.42, "r²SCAN": -0.42, "PBEsol": -0.44, "LDA": -0.47}, {"member": "tetragonal (P4₂/nmc), (101)", "r²SCAN+rVV10": 0.34, "r²SCAN": 0.34, "PBEsol": 0.32, "LDA": 0.34}], "agreement": {"margin": 0.05, "all methods": {"on_each_member's_sign": {"agree": 2, "disagree": 0}, "on_each_pair's_order": {"agree": 1, "disagree": 0}}, "r²SCAN against r²SCAN+rVV10": {"on_each_member's_sign": {"agree": 2, "disagree": 0}, "on_each_pair's_order": {"agree": 1, "disagree": 0}, "mean_difference": 0.0, "mean_absolute_difference_as_percent_of_the_mean_size": 0.0, "mean_absolute_difference_in_changes_between_members_as_percent_of_their_mean_size": 0.0}, "PBEsol against r²SCAN+rVV10": {"on_each_member's_sign": {"agree": 2, "disagree": 0}, "on_each_pair's_order": {"agree": 1, "disagree": 0}, "mean_difference": -0.02, "mean_absolute_difference_as_percent_of_the_mean_size": 5.3, "mean_absolute_difference_in_changes_between_members_as_percent_of_their_mean_size": 0.0}, "LDA against r²SCAN+rVV10": {"on_each_member's_sign": {"agree": 2, "disagree": 0}, "on_each_pair's_order": {"agree": 1, "disagree": 0}, "mean_difference": -0.025, "mean_absolute_difference_as_percent_of_the_mean_size": 6.6, "mean_absolute_difference_in_changes_between_members_as_percent_of_their_mean_size": 6.6}}}]}